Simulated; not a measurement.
{"formula": "K3PdH5", "space_group": "P4/mbm", "property": "lattice thermal conductivity", "of": {"temperature_K": 300}, "method": {"name": "the phonons' Boltzmann equation with three-phonon, four-phonon and isotope scattering, and wave-like tunnelling between branches, on forces from r²SCAN", "program": "The DFT code, phono3py 4.13 and FourPhonon 1.3, with our own scripts for the force constants", "known_error": "In our tests near 300 K, some in PBEsol, crystals that were too anharmonic for this method or had imaginary modes came out at 0.3 to 4 times the measured value."}, "notes": ["An element's sites are numbered in the order in which the structure lists them.", "Wavevectors q are in the reciprocal axes of the conventional cell.", "The remaining notes are on the crystal's structure and ground state.", "The gap in r²SCAN is typically 20 to 30% too narrow, by our tests."], "caution": "Some of these results are doubtful; see the notes after them.", "values": {"conductivity_W_per_m_K": null}, "structure": {"cell": {"a": 7.347, "c": 5.788}, "sites": [["K", "2a", 0, 0, 0], ["K", "4h", 0.1833, 0.6833, 0.5], ["Pd", "2d", 0, 0.5, 0], ["H", "2b", 0, 0, 0.5], ["H", "8k", 0.3869, 0.8869, 0.1987]], "relaxed_in": "r²SCAN", "starting_structure": "a measured one, of the deuterated compound, from the Crystallography Open Database"}, "ground_state": {"method": "r²SCAN", "program": "dft", "energy_above_hull_meV_per_atom": 0, "magnetic_order": "none"}, "notes_on_the_results": {"notes": ["The conductivity isn't settled, since the calculation gives its phonons a mean width of 19.0% of their frequencies, counting none as over 100%, which is too wide for the method, whose limit is 8%. That width may be the method's error, since the crystal has stiff bonds, with phonons up to 1915 cm⁻¹, and where such bonds swing, as in a molecular ion, this method can overstate four-phonon scattering. Without four-phonon scattering, whose calculated rates are unsure once they are so high, the mean width would be 3.3%. The fitted force constants give no imaginary phonon.", "The solution itself came to 0.94 W/(m K), as a mean over directions. That and the figures below may be far off, and count as no values. In our tests, crystals that were too anharmonic mostly came out at 0.4 to 0.9 times their measured conductivities, but CuI at 4 times. The force constants were fitted to the forces in 66 randomly displaced supercells, with Born charges found by perturbation theory with r²SCAN.", "By direction, the solution came to 0.87 W/(m K) in the plane of a and b, and 1.10 along c.", "The heat capacity is 1.55 MJ/(m³ K). In displacements as large as classical thermal motion's, the cubic forces are 24% of the harmonic ones. The strongest bonds set that figure, which says little of a loosely held atom. Over all the modes, most of which carry little heat, the phonons' widths are on average 19.0% of their frequencies, and would be 3.3% without four-phonon scattering. Four-phonon collisions make 40% of the scattering of those that carry the heat.", "Half of the heat is carried by phonons below 50 cm⁻¹, and nine tenths below 133, in a spectrum that reaches 1915 and whose widest gap runs from 801 to 1555. Half is carried by free paths of over 3.0 nm, in modes that hold 2.6% of the heat capacity. Half is carried by phonons that are faster than 1.8 km/s, and half by those that live longer than 1.9 ps. These medians follow whichever modes still carry the heat, so more scattering can raise them.", "By frequency, in steps of 100 cm⁻¹ from zero, the shares of the heat are 75, 20, 0, 0, 0 and 4%, with 1% above 600. By branch, counted from the lowest at each wavevector, the first 6 carry 14, 22, 19, 4, 3 and 1%, and the other 48 together 37%.", "These are the 8 modes with the largest shares of the heat on this mesh of 441 wavevectors, each with its number of equivalent wavevectors, its frequency, speed and lifetime, and their joint share: branch 2 at q = (1/7, 0, 0), ×4, 16 cm⁻¹, 2.4 km/s, 16 ps, 4.1%; branch 3 at q = (1/7, 0, 0), ×4, 22 cm⁻¹, 3.4 km/s, 5.8 ps, 3.0%; branch 2 at q = (1/7, 0, 1/9), ×8, 20 cm⁻¹, 2.2 km/s, 8.2 ps, 3.0%; branch 3 at q = (1/7, 1/7, 0), ×4, 34 cm⁻¹, 3.5 km/s, 5.9 ps, 2.8%; branch 1 at q = (1/7, 0, 1/9), ×8, 19 cm⁻¹, 2.0 km/s, 7.2 ps, 2.4%; branch 2 at q = (1/7, 1/7, 1/9), ×8, 24 cm⁻¹, 2.1 km/s, 7.4 ps, 2.3%; branch 3 at q = (2/7, 1/7, 0), ×8, 50 cm⁻¹, 2.9 km/s, 4.5 ps, 2.3%; branch 1 at q = (1/7, 0, 0), ×4, 12 cm⁻¹, 1.9 km/s, 11 ps, 1.7%. The modes nearest Γ also stand for the longer waves that the mesh misses, so their shares, and those of the lowest frequencies, depend on the mesh. The four-phonon rates are sampled at random, so the lifetime and share of a mode that is scattered mostly that way can be far off.", "It would be 61% higher without four-phonon scattering, the same with one isotope of each element, and the same by relaxation times, which treat every collision as resisting the flow. Tunnelling between modes gives 49% of it, or 0.46 W/(m K), which is left out of the shares of the heat above. Our own correction for the longest sound waves, which phono3py's mesh samples poorly, gives 6% of the conductivity. In grains of 100 nm, whose walls scatter every phonon, it is 0.91 W/(m K), or 97% as much. That includes 0.46 W/(m K) of tunnelling, which was calculated again with the walls' scattering added to the modes' widths. Of the heat in those grains, tunnelling aside, half is carried below 54 cm⁻¹ and nine tenths below 136, and the lowest three branches carry 52%. With tunnelling, the conductivity within such a grain is 0.83 W/(m K) along a, 0.83 along b and 1.07 along c. Tunnelling isn't calculated again for the mean values without four-phonon scattering and with one isotope of each element, but is held at 0.46 W/(m K).", "By the fitted force constants, the lowest optical mode at Γ is 65 cm⁻¹, moving the atoms mostly along c, with 66% of its kinetic energy on Pd and 31% on K (31% on K2); and the lowest mode of the waves that double the cell, at Z, is 41 cm⁻¹, with 75% of its kinetic energy on K (47% on K1 and 27% on K2) and 25% on Pd. A mode can be low because its atoms are heavy, so these shares needn't show which atom is held most loosely.", "At 300 K its phonons are strongly damped. Heat then also shifts their frequencies, which is left out, and can change the value by a third or more. The widths and the four-phonon share may be too high, and the conductivity too low, since the crystal has stiff bonds, with phonons up to 1915 cm⁻¹, and where such bonds swing, as in a molecular ion, this method can overstate four-phonon scattering. Hydrogen's zero-point motion is large, and its effect on the force constants is left out. In our test, r²SCAN gave LiH 1.5 times its measured conductivity, and NaH 3 times a pressed pellet's.", "A separate calculation of its harmonic spectrum, by frozen waves, found no imaginary mode at its own wavevectors."]}, "run_times": {"this_property": ["Drawing of randomly displaced supercells: 1 s on 4 vCPUs (AMD EPYC).", "r²SCAN single point, 70 runs: from 8 s (72 atoms, 4 k-points) to 30 s (90 atoms, 6 k-points) on 16 vCPUs (AMD EPYC), summing to 17 min.", "r²SCAN DFPT permittivity and Born charges with their ground state (18 atoms, 36 k-points, further k-points of its own for the field's response): 11 s on 16 vCPUs (AMD EPYC).", "phono3py and FourPhonon, phonon Boltzmann transport with three-phonon scattering and randomly sampled four-phonon processes, after a fit of force constants to given forces (18 atoms, 441 three-phonon q-points): 2.4 min on 16 vCPUs (Intel Xeon).", "Together these used 5.2 vCPU-hours."]}}